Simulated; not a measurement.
{"material": "amorphous SiO₂/largely crystalline HfO₂ with an oxide layer of 50% Bi and 50% Sc, at 3.6×10¹⁴ cations/cm²", "family": "thinner and thicker dipole layers between amorphous silica and largely crystalline hafnia", "design": {"dopant": "Sc", "codopant": "Bi", "share": 50, "cations": 4}, "added_cations_1e14_per_cm2": {"Bi": 1.81, "Sc": 1.81}, "method": "Learned potentials made this structure. NEP89 quenched the two films, and PET-MAD relaxed them, and then, with every mass set to 25 u, melted the middle of the stack at 5000 K, held it at 3200 K for 4.5 ps, cooled it to 1400 K in 9 ps and then to 100 K, and relaxed it. r²SCAN at 500 eV (PAW, Γ point, dipole correction) then relaxed it for up to 12 steps, towards 0.12 eV/Å. Atoms tagged 0 stayed where the potentials put them, and those tagged 2 moved as one body. The undoped stacks' and crystalline oxides' values were calculated beforehand in the DFT code, with the same PAW files. A threshold shift is the vacuum step of a blank, which is the same stack with a layer of HfO₂, less this stack's. The blank's layer has as many cations as this one. What HSE06 adds to the blank is taken from a blank with eight. No cell was tested for whether bonds still join the silica to the hafnia.", "check_against_measurements": "At this dose the method failed its check. With La, Al and Y, mean shifts from the blank were 0.165 V off, where predicting no shift gives 0.166, though the three came out in the measured order. From the stack with no layer, which wasn't the check's zero, they were 0.05 V off. The measured values were interpolated or scaled from other doses, and the other elements and quantities are unchecked at this one. No measured shift was compared for Bi. Measured with Sc alone, in other stacks: −0.05 V for a whole film of its oxide, with fixed charge taken out (Adachi et al., ECS Transactions 11(4), 157, 2007).", "limits": "There is no silicon channel, gate metal or fixed charge, and the layer was put at the interface by hand. The potentials have no explicit long-range electrostatics. PET-MAD's energies favour large dipoles more than r²SCAN's do, so it probably exaggerates differences between layers. The slab's free faces can set its gap. The melt's height is fixed by an assumed volume for each oxide, which the added thickness mostly repeats.", "note": "This is one small glass. Its step scatters from glass to glass by 0.6 to 1.2 V, depending on the layer, so only the mean of many is a prediction. A state's shares are as the DFT code divides it among the atoms, and another division would give other shares.", "zero_of_the_shifts": "The blank only adds HfO₂ to HfO₂, which should shift nothing, yet its vacuum step lies 0.21 ± 0.05 V from that of the stack with no layer, for an unknown cause. So the zero of these shifts is unsure by about that much, and those from the blank were mostly more negative than the measured ones.", "threshold_shift_of_all_cells_V": {"mean": -0.332, "standard_error": 0.062, "cells": 126, "mean_from_the_stack_with_no_layer": -0.119}, "r2SCAN": {"vacuum_step_hafnia_less_silica_eV": -1.089, "slab_gap_eV": 3.627, "highest_filled_state_shares": {"O": 0.96, "Si": 0.0, "Hf": 0.04, "Sc": 0.0, "Bi": 0.0}, "lowest_empty_state_shares": {"O": 0.44, "Si": 0.01, "Hf": 0.09, "Sc": 0.03, "Bi": 0.42}, "threshold_shift_V": -0.482, "largest_force_left_eV_per_angstrom": 0.082, "dopants": {"Bi": {"effective_coordination_number": 4.12, "oxygen_bond_angstrom": 2.214, "share_of_its_oxygens_on_Si": 0.33, "share_of_its_oxygens_on_Hf": 0.89}, "Sc": {"effective_coordination_number": 4.29, "oxygen_bond_angstrom": 2.033, "share_of_its_oxygens_on_Si": 0.89, "share_of_its_oxygens_on_Hf": 0.44}}, "Si_O_Si_bridges": 41, "oxygens_on_one_Si": 14, "O_O_bonds": 0}, "structure_from_the_learned_potentials": {"cell_angstrom": [10.5, 10.5, 28.0], "elements": "O O O O O Si Si O O O O O O O Si O O Si O O O Si Si Si Si O O Si O O O Si O Si O O O O O O O Si O O O Si O Si O O Si Si O O Si O Si O O Si Si O O O Si O Si O O Si O Si Hf Hf Hf Hf Hf O O O O Hf O O Hf O Hf Hf Hf O O O O Hf O Hf O O O O O O O O O O O O O O O Hf Hf O Hf O Hf O O O Hf O Hf O O O O Hf O Hf O Hf Hf Hf O O O O O O O O O Hf O O O O Sc Bi Bi O Sc O", "tags": "1110111100111110000111101000101100000110110110000100000100101100011000012121212121222121221112221112222122112112122122121111221111112122122122111111111111", "positions_angstrom": [[3.987, 7.721, 13.981], [0.904, 5.528, 12.178], [2.226, 4.531, 10.198], [6.349, 4.383, 5.955], [6.646, 8.962, 9.457], [5.445, 7.025, 13.712], [2.094, 4.467, 11.807], [5.818, 6.863, 12.14], [3.03, 7.819, 6.307], [0.044, 4.913, 8.686], [10.207, 0.452, 10.162], [6.012, 2.655, 12.982], [7.679, 0.638, 10.085], [7.25, 4.668, 11.708], [2.822, 8.027, 15.062], [4.617, 9.996, 6.476], [5.6, 1.878, 5.961], [1.66, 4.864, 8.742], [2.139, 3.711, 7.71], [3.518, 4.653, 12.552], [8.428, 6.92, 11.761], [6.949, 3.082, 11.725], [2.448, 8.839, 9.648], [7.954, 4.515, 6.219], [7.053, 6.231, 11.232], [3.749, 8.804, 8.656], [10.024, 2.492, 7.641], [2.183, 3.877, 6.089], [6.306, 2.843, 10.267], [4.959, 3.397, 8.035], [2.072, 9.46, 14.993], [2.124, 1.983, 13.401], [3.728, 3.622, 5.659], [8.817, 10.15, 6.355], [9.662, 0.844, 5.624], [1.021, 2.878, 5.493], [1.15, 9.013, 8.654], [5.267, 0.013, 11.176], [6.698, 6.45, 9.653], [2.187, 6.271, 8.147], [2.916, 2.803, 14.643], [3.789, 0.684, 11.117], [5.723, 0.973, 8.434], [9.644, 8.394, 10.09], [2.689, 10.171, 10.555], [6.803, 7.678, 8.506], [1.872, 5.429, 5.68], [10.202, 9.527, 9.138], [5.679, 7.827, 7.337], [3.29, 1.171, 12.6], [5.149, 3.364, 6.407], [10.038, 2.383, 6.013], [9.385, 9.998, 7.857], [8.171, 4.303, 7.835], [5.798, 0.552, 6.852], [3.899, 1.959, 10.096], [9.48, 3.697, 8.583], [8.848, 3.365, 5.473], [10.396, 7.769, 13.336], [4.233, 8.568, 7.142], [6.735, 9.973, 10.706], [9.197, 2.953, 9.982], [7.244, 10.468, 6.472], [8.555, 5.945, 5.703], [9.135, 7.288, 6.422], [6.483, 0.18, 15.245], [5.212, 2.311, 9.209], [8.223, 7.359, 7.781], [0.26, 7.228, 6.6], [1.817, 6.752, 6.635], [8.934, 8.699, 5.621], [8.978, 1.437, 10.566], [0.961, 1.287, 22.091], [5.17, 4.592, 18.355], [3.556, 3.037, 21.006], [9.788, 8.3, 18.282], [8.804, 6.537, 20.982], [3.701, 2.951, 18.71], [2.439, 4.785, 20.71], [3.782, 6.155, 18.771], [7.684, 4.788, 20.698], [5.016, 1.264, 18.464], [4.926, 3.041, 22.479], [7.368, 10.031, 22.516], [6.22, 1.285, 22.102], [9.079, 3.109, 18.799], [3.556, 6.538, 21.003], [7.489, 5.073, 15.687], [8.802, 10.036, 20.982], [2.113, 3.034, 22.527], [1.402, 4.277, 17.436], [1.39, 1.231, 16.711], [0.661, 9.351, 17.166], [6.221, 4.786, 22.099], [10.171, 3.036, 22.458], [0.965, 4.784, 22.093], [1.937, 6.66, 15.259], [9.042, 10.125, 14.178], [8.521, 8.49, 16.722], [4.966, 1.293, 20.52], [4.966, 8.287, 20.519], [7.37, 6.537, 22.514], [2.111, 6.537, 22.519], [9.002, 1.201, 16.211], [7.685, 8.286, 20.695], [10.213, 1.29, 20.501], [6.351, 2.797, 18.281], [9.285, 4.896, 16.508], [10.214, 8.291, 20.503], [0.881, 1.191, 14.019], [9.03, 10.158, 18.857], [6.222, 8.284, 22.098], [8.352, 8.268, 13.367], [7.369, 3.038, 22.516], [0.965, 8.288, 22.09], [6.537, 8.036, 14.388], [3.554, 10.04, 21.002], [4.925, 10.04, 22.474], [8.446, 6.34, 14.412], [2.11, 10.037, 22.523], [2.596, 10.042, 17.162], [6.469, 5.582, 17.29], [7.706, 1.343, 14.435], [8.289, 2.046, 12.072], [10.172, 6.538, 22.457], [4.925, 6.538, 22.479], [1.493, 3.045, 12.345], [2.506, 6.1, 17.289], [3.589, 10.181, 18.85], [2.694, 2.814, 16.779], [8.917, 6.514, 18.873], [10.058, 4.903, 18.311], [8.802, 3.038, 20.983], [8.286, 1.388, 18.098], [2.438, 1.289, 20.708], [10.213, 4.785, 20.505], [3.943, 1.111, 16.737], [2.44, 8.29, 20.709], [4.964, 4.791, 20.52], [6.617, 0.192, 17.985], [10.169, 10.042, 22.456], [7.684, 1.286, 20.704], [7.436, 9.454, 12.058], [0.118, 0.043, 15.425], [3.911, 4.53, 16.62], [5.624, 5.556, 14.435], [3.383, 8.11, 16.64], [0.791, 6.727, 18.06], [4.632, 3.855, 13.899], [0.061, 5.811, 14.258], [6.502, 8.961, 16.564], [2.015, 7.686, 10.68], [0.194, 7.299, 11.326], [7.332, 3.168, 15.192]]}, "structure_after_r2SCAN": {"cell_angstrom": [10.5, 10.5, 28.0], "elements": "O O O O O Si Si O O O O O O O Si O O Si O O O Si Si Si Si O O Si O O O Si O Si O O O O O O O Si O O O Si O Si O O Si Si O O Si O Si O O Si Si O O O Si O Si O O Si O Si Hf Hf Hf Hf Hf O O O O Hf O O Hf O Hf Hf Hf O O O O Hf O Hf O O O O O O O O O O O O O O O Hf Hf O Hf O Hf O O O Hf O Hf O O O O Hf O Hf O Hf Hf Hf O O O O O O O O O Hf O O O O Sc Bi Bi O Sc O", "tags": "1110111100111110000111101000101100000110110110000100000100101100011000012121212121222121221112221112222122112112122122121111221111112122122122111111111111", "positions_angstrom": [[4.045, 7.661, 13.7], [0.788, 5.406, 12.021], [2.306, 4.528, 10.152], [6.349, 4.383, 5.955], [6.64, 8.944, 9.45], [5.496, 6.954, 13.54], [2.064, 4.422, 11.735], [5.858, 6.808, 11.98], [3.03, 7.819, 6.307], [0.044, 4.913, 8.686], [10.2, 0.448, 10.162], [5.886, 2.709, 12.9], [7.678, 0.626, 10.038], [7.314, 4.629, 11.636], [2.891, 7.956, 14.778], [4.617, 9.996, 6.476], [5.6, 1.878, 5.961], [1.66, 4.864, 8.742], [2.139, 3.711, 7.71], [3.406, 4.696, 12.58], [8.463, 6.88, 11.623], [6.892, 3.074, 11.699], [2.448, 8.817, 9.637], [7.954, 4.515, 6.219], [7.099, 6.167, 11.121], [3.749, 8.804, 8.656], [10.024, 2.492, 7.641], [2.183, 3.877, 6.089], [6.294, 2.832, 10.23], [4.959, 3.397, 8.035], [2.145, 9.384, 14.709], [2.077, 1.906, 13.248], [3.728, 3.622, 5.659], [8.817, 10.15, 6.355], [9.662, 0.844, 5.624], [1.021, 2.878, 5.493], [1.15, 9.013, 8.654], [5.267, 0.007, 11.126], [6.704, 6.391, 9.562], [2.187, 6.271, 8.147], [2.785, 2.759, 14.49], [3.786, 0.654, 11.071], [5.723, 0.973, 8.434], [9.636, 8.402, 10.082], [2.671, 10.142, 10.548], [6.803, 7.678, 8.506], [1.872, 5.429, 5.68], [10.202, 9.527, 9.138], [5.679, 7.827, 7.337], [3.31, 1.114, 12.559], [5.149, 3.364, 6.407], [10.038, 2.383, 6.013], [9.385, 9.998, 7.857], [8.171, 4.303, 7.835], [5.798, 0.552, 6.852], [3.87, 1.94, 10.065], [9.48, 3.697, 8.583], [8.848, 3.365, 5.473], [10.437, 7.704, 13.243], [4.233, 8.568, 7.142], [6.733, 9.971, 10.674], [9.196, 2.949, 9.979], [7.244, 10.468, 6.472], [8.555, 5.945, 5.703], [9.135, 7.288, 6.422], [6.538, 0.036, 15.082], [5.188, 2.302, 9.194], [8.223, 7.359, 7.781], [0.26, 7.228, 6.6], [1.817, 6.752, 6.635], [8.934, 8.699, 5.621], [8.963, 1.429, 10.541], [1.095, 1.193, 21.76], [5.268, 4.492, 18.044], [3.69, 2.944, 20.675], [9.928, 8.202, 17.984], [8.938, 6.443, 20.652], [3.801, 2.862, 18.424], [2.573, 4.692, 20.379], [3.897, 6.053, 18.435], [7.818, 4.694, 20.367], [5.118, 1.178, 18.135], [5.06, 2.948, 22.148], [7.503, 9.938, 22.185], [6.355, 1.192, 21.771], [9.196, 3.024, 18.487], [3.691, 6.445, 20.672], [7.544, 4.936, 15.431], [8.936, 9.943, 20.651], [2.247, 2.941, 22.196], [1.497, 4.207, 17.17], [1.452, 1.109, 16.479], [0.816, 9.223, 16.915], [6.355, 4.693, 21.768], [10.305, 2.943, 22.127], [1.099, 4.691, 21.762], [2.033, 6.577, 14.986], [9.103, 10.043, 13.956], [8.711, 8.444, 16.351], [5.1, 1.2, 20.19], [5.1, 8.194, 20.188], [7.504, 6.444, 22.183], [2.246, 6.444, 22.189], [9.081, 1.084, 15.985], [7.819, 8.193, 20.364], [10.347, 1.197, 20.17], [6.458, 2.708, 17.964], [9.372, 4.805, 16.218], [10.348, 8.197, 20.172], [0.828, 1.093, 13.812], [9.146, 10.047, 18.54], [6.356, 8.191, 21.767], [8.389, 8.198, 13.241], [7.503, 2.944, 22.185], [1.099, 8.194, 21.759], [6.583, 7.942, 14.252], [3.688, 9.946, 20.671], [5.059, 9.946, 22.143], [8.47, 6.215, 14.173], [2.244, 9.944, 22.192], [2.73, 9.955, 16.844], [6.576, 5.512, 17.039], [7.771, 1.189, 14.262], [8.228, 2.014, 12.043], [10.306, 6.444, 22.126], [5.059, 6.445, 22.148], [1.494, 2.956, 12.16], [2.608, 6.004, 16.975], [3.726, 10.082, 18.525], [2.707, 2.691, 16.566], [9.03, 6.431, 18.545], [10.165, 4.814, 18.01], [8.936, 2.944, 20.652], [8.373, 1.299, 17.852], [2.572, 1.196, 20.377], [10.347, 4.692, 20.174], [4.029, 1.046, 16.423], [2.574, 8.197, 20.378], [5.098, 4.698, 20.189], [6.72, 0.081, 17.769], [10.303, 9.949, 22.125], [7.819, 1.193, 20.374], [7.42, 9.438, 12.017], [0.163, -0.115, 15.219], [4.026, 4.37, 16.262], [5.671, 5.502, 14.274], [3.506, 8.026, 16.332], [0.916, 6.634, 17.762], [4.526, 3.852, 13.911], [0.078, 5.709, 14.115], [6.633, 8.814, 16.392], [2.036, 7.638, 10.644], [0.203, 7.242, 11.234], [7.44, 3.033, 14.998]]}, "run_times": ["melt and quench of 2 cells with the learned potential PET-MAD, 64 runs (154 atoms): 2,175 to 4,203 s each on 4 vCPUs (AMD EPYC, Intel Xeon).", "r²SCAN relaxation, 128 runs (154 atoms): 75 to 1,168 s each on 16 vCPUs (AMD EPYC, Intel Xeon).", "HSE06 single point, 4 runs (154 atoms): 345 to 671 s each on 16 vCPUs (AMD EPYC, Intel Xeon)."]}